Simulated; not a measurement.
{"material": "amorphous Al₇₈Zr₂₂ oxide", "nominal_atomic_percent": {"Al": 29.89, "O": 61.69, "Zr": 8.43}, "how_its_cells_were_made": "The learned potential PET-MAD-S 1.6 cooled 6 melts of about 100 atoms (starting temperature 3500 to 4100 K) at 76 to 90 K/ps, with its pressure corrected to DFT's, to 45% of their starting temperature, and then to 300 K in a few ps. VASP, in r²SCAN+rVV10 without spin, then relaxed each glass's atoms and volume at 0 K. Springs kept the hot anions from pairing. So fast a quench leaves more disorder than a real glass has, and the composition may really crystallise or unmix.", "cell": "Number 4 of 6. One cell's values scatter about the glass's.", "atoms_in_the_cell": {"Al": 30, "O": 63, "Zr": 9}, "structure": {"method": "A learned potential's quench, last relaxed in r²SCAN+rVV10 by our DFT code.", "cubic_cell_side_angstrom": 10.44, "positions_angstrom": {"Al": [[0.95, 6.94, 10.25], [2.41, 2.11, 7.79], [7.72, 9.41, 2.43], [5.13, 2.59, 6.07], [6.81, 7.5, 5.24], [3.02, 3.57, 2.38], [0.95, 5.66, 7.59], [9.17, 7.01, 1.27], [4.43, 1.35, 9.84], [2.47, 8.64, 2.33], [7.75, 9.75, 7.54], [5.64, 3.53, 1.43], [6.88, 5.86, 10.15], [8.61, 3.93, 1.25], [4.89, 5.84, 6.81], [0.22, 8.61, 7.71], [7.38, 3.31, 3.93], [5.1, 3.9, 8.82], [9.42, 5.26, 5.21], [2.42, 9.74, 9.52], [9.15, 4.36, 8.62], [10.38, 0.35, 2.66], [7.76, 2.11, 8.92], [0.53, 5.16, 2.69], [1.59, 1.77, 0.31], [6.22, 9.04, 10.13], [1.91, 4.04, 9.58], [4.75, 0.35, 1.99], [2.44, 7.82, 5.67], [8.21, 6.69, 7.3]], "O": [[2.88, 0.64, 0.16], [10.3, 6.17, 3.98], [9.83, 7.96, 10.38], [5.91, 7.3, 10.27], [7.2, 3.36, 2.17], [2.85, 2.54, 3.78], [1.2, 1.42, 6.54], [3.48, 0.59, 8.25], [1.21, 2.35, 9.16], [7.88, 4.69, 4.76], [0.46, 1.01, 4.18], [5.87, 7.15, 3.85], [7.65, 9.06, 0.63], [8.86, 8.36, 7.79], [0.45, 0.74, 1.01], [3.6, 3.01, 9.2], [5.53, 3.94, 7.1], [5.99, 2.16, 9.15], [1.74, 6.14, 6.04], [8.82, 0.24, 1.88], [5.85, 4.46, 10.39], [9.63, 5.52, 7.03], [8.42, 1.96, 4.38], [8.57, 7.82, 2.64], [8.43, 0.49, 6.46], [4.67, 2.07, 1.37], [0.37, 6.32, 1.4], [3.28, 10.22, 2.83], [7.9, 5.68, 8.76], [3.36, 2.44, 6.19], [8.73, 2.92, 7.59], [8.55, 7.16, 5.49], [6.28, 9.37, 8.43], [0.71, 9.14, 2.84], [5.93, 2.49, 4.5], [4.07, 7.51, 6.45], [3.68, 8.62, 8.86], [0.17, 3.82, 5.3], [8.11, 5.65, 0.95], [4.52, 5.67, 8.57], [6.56, 9.12, 5.95], [2.0, 4.15, 7.55], [5.54, 0.88, 6.39], [2.06, 8.39, 0.37], [2.18, 4.91, 3.28], [4.12, 5.16, 5.26], [0.71, 8.56, 5.99], [1.05, 7.23, 8.42], [6.2, 10.29, 2.96], [5.18, 10.27, 0.33], [2.05, 3.34, 0.95], [8.33, 0.44, 9.03], [8.54, 3.28, 10.05], [2.38, 5.71, 10.16], [6.51, 6.56, 6.71], [2.64, 7.65, 3.9], [0.27, 4.93, 9.25], [3.09, 9.68, 5.73], [8.48, 9.64, 4.16], [3.86, 7.43, 1.72], [0.72, 9.85, 8.88], [4.52, 4.55, 2.32], [9.95, 3.83, 2.28]], "Zr": [[4.19, 6.33, 3.41], [3.85, 7.03, 10.09], [9.48, 9.98, 10.42], [4.61, 9.48, 7.11], [9.91, 8.18, 4.27], [9.79, 2.0, 5.92], [6.97, 0.52, 4.87], [2.3, 4.21, 5.4], [2.36, 0.88, 4.81]]}}, "density": {"method": "The volume that VASP's r²SCAN+rVV10 gave after the learned potential's quench.", "known_error": "It was 4% from the measured density (root mean square) in 45 oxide glasses and dense films.", "g_per_cm3": 3.85}, "thermal_conductivity": {"method": "Calculated by the harmonic theory of Allen and Feldman, in r²SCAN+rVV10 without spin, by our plane-wave PAW DFT code. That relaxed the cell's atoms again at its volume, to 0.003 eV/Å, and found its force constants by perturbation theory, at 500 eV and Γ. They were interpolated to 4×4×4 wavevectors, with the long-ranged forces of the Born charges. A mode's diffusivity sums its couplings to the others by the heat flux, and we gave that sum's delta function a Gaussian's standard deviation of 1.4 meV, which is four spacings of the lower half of the modes. The modes have Bose–Einstein statistics, and the structure is frozen at every temperature. Anharmonicity, the long free paths of sound waves, any electrons' heat and a film's interfaces are left out.", "known_error": "It usually reads low, and it failed its check on films. For about 55 bulk oxide glasses at room temperature, it gave a median 0.8 of the measured value, and 0.65 to 1.1 for eight in ten. About a quarter of those were measured as diffusivities, which we multiplied by our own heat capacities. For 19 oxide and nitride films the median was 0.8 too, but that range was 0.5 to 1.6, and it predicted the changes between one laboratory's films no better than assuming none. In–Zn and In–Ga–Zn oxides read 0.45 to 0.75, and no oxide of Hf or Zr could be checked. Other temperatures are nearly unchecked, and the cold values can be much lower still, as Si₃N₄'s was at 100 K.", "cautions": ["Some of these results are doubtful; see the notes after them."], "at_300_k_w_per_m_k": 1.24, "along_x_y_and_z_at_300_k_w_per_m_k": [1.27, 1.26, 1.18], "by_temperature_w_per_m_k": {"100 K": 0.498, "150 K": 0.768, "200 K": 0.975, "250 K": 1.13, "300 K": 1.24, "400 K": 1.38, "500 K": 1.46, "600 K": 1.51}, "notes_on_the_results": {"cautions": ["In this cell, halving or doubling the Gaussian changes the value at 100 K by 11%."]}}, "dielectric_response": {"method": "Perturbation theory in r²SCAN+rVV10 by our DFT code, on a shifted 2×2×2 mesh, with the ions' part from the harmonic modes at Γ. One soft mode can dominate that part in a cell.", "known_error": "These weren't themselves checked against measurements. In 356 oxide cells both constants were a median 2% above those of a method in VASP, whose static constant erred by about 25% against measured oxides. That one was 1.6 to 1.8 times too high for five of nine films with much La or Zr, and only 0.4 to 0.6 of the four highest measured constants, those of Nb₂O₅, SrTa₂O₆, LaLuO₃ and a bismuth borate.", "electronic_dielectric_constant": 3.31, "static_dielectric_constant": 12.1, "mean_born_charges_e": {"Al": 2.86, "O": -2.04, "Zr": 4.73}}, "run_times": ["r²SCAN+rVV10 relaxation, perturbation theory with a field and Allen–Feldman sums in our DFT code (102 atoms): 320 s on 16 vCPUs (AMD EPYC)."]}